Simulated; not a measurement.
{"formula": "La2HfPt4Si3", "space_group": "P-4m2", "property": "relaxed structure and formation energy", "method": {"name": "r²SCAN", "program": "dft", "known_error": "On alloys and other crystals with few anions or none in our tests, it missed measured formation enthalpies by 0.05 eV per atom and volumes by 1.5% on average. Its competing phases and elements may have used any of our builds. Put on one zero, their energies agreed within 0.13 meV per atom in nine of ten, but about one magnetic run in fifty ended in another state."}, "notes": ["A learned potential took the relaxation's first steps, and DFT finished it. No distortion of lower symmetry was looked for, except any that an order of spins or orbitals brings, so the crystal may be unstable against one.", "The values with spin–orbit coupling rest on a further run, with no atom moved. All the others leave it out.", "The hull is built from a list of measured and predicted phases of these elements, in the same method. Most of those were relaxed by a learned potential and then loosely by DFT, which in a few left the potential's cell as it was.", "In our tests the cohesive energies of 22 transition metals missed by 0.4 eV per atom on average, and a compound carries its elements' errors in proportion.", "The states at the Fermi level are averaged over about 0.1 eV.", "A label such as Pt1 counts that element's sites, in the structure's order.", "The formation energy is relative to double hcp La, hcp Hf, fcc Pt and diamond Si.", "Our list of phases has no other structure of this formula, so none was compared."], "values": {"formation_energy_eV_per_atom": -1.149, "energy_above_hull_meV_per_atom": 67, "cohesive_energy_eV_per_atom": 6.24, "band_gap_eV": 0.0, "states_at_fermi_level_per_eV_per_atom": 0.55, "unenhanced_sommerfeld_coefficient_mJ_per_K2_per_mol_of_atoms": 1.3, "density_g_per_cm3": 11.36, "volume_Å3_per_atom": 19.3, "magnetic_order": "none", "formation_energy_with_spin_orbit_eV_per_atom": -1.142, "band_gap_with_spin_orbit_eV": 0.0, "states_at_fermi_level_with_spin_orbit_per_eV_per_atom": 0.54, "dimensions_of_bonding": 3, "is_polar": false, "nearest_neighbours_Å": {"Pt–Si": 2.41, "Hf–Pt": 2.62, "La–Pt": 3.28}, "neighbours": {"La": "8 Pt (4 at 3.28 and 4 at 3.30 Å), 6 Si (4 at 3.29 and 2 at 3.44 Å) and 2 Hf at 3.44 Å [1 more Si at 3.71 Å]", "Hf": "4 Pt at 2.62 Å, 4 Si at 3.07 Å and 4 La at 3.44 Å [distorted cuboctahedron]", "Pt1 and Pt2": "4 Si at 2.51 Å, 4 Pt at 3.07 Å and 4 La at 3.28 Å", "Pt3": "3 Si (1 at 2.41 and 2 at 2.62 Å), 2 Hf at 2.62 Å and 4 La at 3.30 Å", "Si1": "4 Pt at 2.62 Å, 4 Hf at 3.07 Å and 4 La at 3.44 Å [distorted cuboctahedron]", "Si2": "5 Pt (1 at 2.41 and 4 at 2.51 Å) and 4 La at 3.29 Å [1 more La at 3.71 Å]"}, "shortest_distances_of_other_pairs_Å": {"Si–Si": 3.96}, "lowest_mixture_of_other_formulas": [{"formula": "LaPt2Si", "space_group": "Cmcm", "share_of_atoms": 0.4, "formation_energy_eV_per_atom": -1.232, "structure_is_from": "OQMD"}, {"formula": "HfPtSi", "space_group": "Pnma", "share_of_atoms": 0.3, "formation_energy_eV_per_atom": -1.163, "structure_is_from": "the Materials Project"}, {"formula": "LaPtSi", "space_group": "I4_1md", "share_of_atoms": 0.3, "formation_energy_eV_per_atom": -1.249, "structure_is_from": "the Materials Project"}], "energy_above_that_mixture_meV_per_atom": 67}, "structure": {"cell": {"a": 4.336, "c": 10.265}, "sites": [["La", "2g", 0, 0.5, 0.2607], ["Hf", "1a", 0, 0, 0], ["Pt", "1c", 0.5, 0.5, 0.5], ["Pt", "1d", 0, 0, 0.5], ["Pt", "2g", 0, 0.5, 0.8574], ["Si", "1b", 0.5, 0.5, 0], ["Si", "2g", 0, 0.5, 0.6224]], "relaxed_in": "r²SCAN", "before_relaxation": {"source": "a calculated one from the Alexandria database", "space_group": "P-4m2", "cell": {"a": 4.359, "c": 10.263}, "sites": [["La", "2g", 0, 0.5, 0.2602], ["Hf", "1a", 0, 0, 0], ["Pt", "1c", 0.5, 0.5, 0.5], ["Pt", "1d", 0, 0, 0.5], ["Pt", "2g", 0, 0.5, 0.8573], ["Si", "1b", 0.5, 0.5, 0], ["Si", "2g", 0, 0.5, 0.622]]}}, "notes_on_the_results": {"notes": ["No lower state came from starting with parallel spins."]}, "run_times": {"relaxation_and_ground_state": ["The learned potential PET-MAD, first guess at the structure, which DFT may not use (10 atoms): 11 s on 4 vCPUs (AMD EPYC).", "r²SCAN single point, 5 runs (10 atoms): from 14 s (192 k-points, light settings) to 28 s (486 k-points) on 4 vCPUs (AMD EPYC), summing to 1.8 min.", "r²SCAN relaxation (10 atoms, 196 k-points, 8 steps): 47 s on 4 vCPUs (AMD EPYC).", "r²SCAN single point with band energies (10 atoms, 256 k-points, bands at 126 k-points): 15 s on 16 vCPUs (AMD EPYC).", "r²SCAN single point with density of states (10 atoms, 147 k-points, 1,176-point k-mesh for the density of states): 14 s on 16 vCPUs (AMD EPYC).", "r²SCAN+SOC single point with density of states (10 atoms, 147 k-points, 1,176-point k-mesh for the density of states): 37 s on 16 vCPUs (AMD EPYC).", "Together these used 29 vCPU-minutes."]}}